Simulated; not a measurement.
{"formula": "BaCuSF", "space_group": "P4/nmm", "property": "the gap and the moments in HISS, a hybrid with two range separations", "method": {"name": "a middle-range hybrid, starting from the crystal as relaxed in r²SCAN", "program": "dft", "run_in": "HISS", "in_general": "HISS has exact exchange only at middle range (Lucero et al., 2012). Spin–orbit coupling and zero-point motion are left out. Allowing for those, in our tests it usually beat HSE06 in main-group semiconductors above 1.5 eV (tetrahedral ones mostly within 0.3), copper and silver halides, and wide-gap ionic crystals, though there it stays too narrow. Narrower gaps were too wide, and transition-metal oxides' by up to 3 eV. The DFT code gives the levels and the moments, and our own scripts find the band edges among them.", "caveats": ["The authors of HISS fitted its three parameters partly to the band gaps of a small set of solids, and this crystal may have been among them."]}, "notes": ["The DFT code calculated the crystal as relaxed in r²SCAN, with no atom moved, in HISS, which has exact exchange only at middle range, on PBE: at most 36%, where two electrons are 0.8 Å apart, and none where they meet or are far apart."], "values": {"band_gap_by_HISS_in_eV": 3.21, "excess_of_the_least_direct_gap_over_the_band_gap_by_HISS_in_eV": 0}, "structure": {"origin_choice": 2, "cell": {"a": 4.092, "c": 9.071}, "sites": [["Ba", "2c", 0.25, 0.25, 0.3209], ["Cu", "2a", 0.75, 0.25, 0], ["S", "2c", 0.25, 0.25, 0.8568], ["F", "2b", 0.75, 0.25, 0.5]], "relaxed_in": "r²SCAN", "starting_structure": "a calculated one from the Materials Project"}, "notes_on_the_results": {"notes": ["Band gap (HISS): 3.21 eV, direct, at Γ. r²SCAN's own gap is 1.86 eV, and direct."]}, "run_times": {"this_calculation": ["HISS single point (8 atoms, 64 k-points): 31 s on 16 vCPUs (Intel Xeon)."]}}